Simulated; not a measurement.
{"property": "adsorption energy", "adsorbate": "MoF6", "adsorbate_name": "molybdenum hexafluoride", "adsorbate_formula": "F6Mo", "surface": "bare Cu₂O(111)", "series": ["Adsorption of compounds of Mo on bare Cu₂O(111), changing the ligands", "Adsorption of the compounds MF6 on bare Cu₂O(111), changing the central atom M", "Adsorption of MoF6 on bare oxides, changing the oxide"], "definition": "The energy of the slab with one adsorbate, less those of the relaxed clean slab and the free adsorbate, so that a negative one means binding. It has no zero-point, thermal or spin–orbit term.", "method": "Plane-wave PAW DFT, with a dipole correction and Gaussian smearing of 0.01 eV, extrapolated to none. r²SCAN+rVV10 relaxed the slabs at a cutoff of 570 eV with the Γ point. rev-vdW-DF2, RPBE-D3 and HSE06-D3 are self-consistent single points on those structures, at 510 eV. D3 is the dftd3 library's, with zero damping for RPBE and Becke–Johnson damping for HSE06. The free adsorbate is in a box, at Γ. The DFT code's cutoffs are the middle of a smooth edge, and its single points have its search for lower electronic states. Its runs with the adsorbate are spin-polarised, with a free moment. This state may have a partly filled band, so it and the clean slab also had single points with a Γ-centred 3×3 mesh. Those move its energy in r²SCAN+rVV10 only by 0.04 eV (2% of the first value), and the first mesh's values are kept.", "slab": "The slab was cut from the bulk crystal, with 4 trilayers, of which the lowest 2 are held. Its back is bare and relaxed. Its cell has 32 O and 64 Cu, and one adsorbate on one side, which is 0.81 per nm².", "search": "The learned potential PET-MAD with D3 and another learned potential proposed poses from 240 starts and 48 further moves. DFT took a few steps in 10 trials, and went on to relax 3. The search was for the whole molecule, and didn't look for its reactions, whose products may lie much lower. Starts were put in contact, so a barrier may lie between the gas and a structure here.", "known_errors": "Against 25 measured energies of small molecules on bare MgO, TiO₂ and ZnO, r²SCAN+rVV10 passed our check. It missed them by 0.12 eV on average (20% of their mean), always binding too strongly, and changes between like cases by 0.08 eV (23%). The other methods' errors in the energies were 9% in rev-vdW-DF2, 17% in RPBE-D3, 24% in HSE06-D3 and 19% in ωB97M-V. None of those adsorbates had F or Mo, so this case counts as unchecked. In 76 adsorptions of molecules on silicon and, less often, its oxide and nitride, mostly weak ones, the mean differences from our values corrected to CCSD(T) were 8% (0.05 eV) for r²SCAN+rVV10, 10% for rev-vdW-DF2, 12% for ωB97M-V, 15% for RPBE-D3 and 17% for HSE06-D3. In 70 random cases, two searches that were at least as thorough as this one differed by over 0.05 eV in five (by up to 1.2 eV, or about 50%), and in a sixth only one of them found a minimum with the molecule whole. So a lower structure is missed in a few per cent or more. In 25 cases, 1.3 to 2 times the area moved the energy by 0.02 eV on average (1%), and 0.19 at most. In 27 cases on nine crystalline faces, a slab half as thick again moved it by 0.01 eV on average (1%) and 0.08 at most, but on rutile TiO₂(110) the thickness moved it by up to 0.3 eV (12%).", "notes": ["This is the stoichiometric face, whose singly bonded Cu have sunk sideways, 1.6 Å from their sites, and move easily. A face without them may be more stable, and wasn't tried.", "The energies here count from a higher, metastable form."], "doubts": ["Some of these results are doubtful; see the notes after them."], "adsorption_energy_eV": {"r²SCAN+rVV10": -2.28, "rev-vdW-DF2": -1.49, "RPBE-D3": -1.6, "HSE06-D3": -2.11}, "agreement": "The 4 functionals agree on the sign. They span 0.79 eV, or 35% of r²SCAN+rVV10's value.", "in_r²SCAN+rVV10": {"geometry": {"about": "A bond here is a distance within 0.4 Å of the sum of two covalent radii, or 0.3 Å with H.", "binding": "Its Mo is bonded to 1 O of the surface; 3 of its F are each bonded to 1 Cu of the surface.", "bonds_to_the_surface": {"adsorbate Mo (which had bonds to 6 F) to surface O (which had bonds to 3 Cu)": {"ang": [1.96], "bond_index_ICOBI": [0.75]}, "adsorbate F (which had bonds to 1 Mo) to surface Cu (which had bonds to 1 O)": {"ang": [1.85, 1.85, 1.85], "bond_index_ICOBI": [0.27, 0.26, 0.27]}}, "height_of_its_lowest_F_over_the_outermost_O_ang": 1.01, "its_most_changed_bonds_free_and_adsorbed_ang": {"Mo–F": [[1.829, 2.254], [1.829, 2.25], [1.829, 2.212], [1.829, 1.852]]}, "largest_move_in_the_slab_but_for_H_ang": {"Cu": 1.81}, "shortest_distance_to_its_periodic_images_ang": 8.0}, "parts_of_the_energy_eV": {"straining_the_slab": 1.26, "straining_the_adsorbate": 5.59, "joining_the_two_in_those_shapes": -9.13}, "rVV10's_term_within_the_whole_eV": -0.4, "bader_charges_e": {"net_on_the_adsorbate's_atoms": -1.08, "at_its_closest_bonds_before_and_after": {"adsorbate Mo (which had bonds to 6 F)": [3.25, 2.75], "surface O (which had bonds to 3 Cu)": [-1.08, -1.11], "adsorbate F (which had bonds to 1 Mo)": [-0.54, -0.72], "surface Cu (which had bonds to 1 O)": [0.32, 0.64]}}, "dipole_of_the_free_adsorbate_debye": 0.0, "shift_of_the_vacuum_level_on_adsorption_eV": 1.25, "moments_muB": {"free_adsorbate": 0.0, "clean_slab": 0.0, "slab_with_the_adsorbate": 0.0, "of_which_on_the_adsorbate_by_hirshfeld": -1.04, "largest_on_an_atom_of_the_slab": {"Cu": 0.08}}, "other_relaxed_structures": [{"binding": "Its Mo is bonded to 1 O of the surface; 2 of its F are each bonded to 1 Cu of the surface.", "closest_bonds": ["adsorbate Mo (which had bonds to 6 F) to surface O (which had bonds to 3 Cu), 1.93 Å", "adsorbate F (which had bonds to 1 Mo) to surface Cu (which had bonds to 1 O), 1.84 Å"], "energy_from_the_same_zero_eV": -1.89}, {"binding": "1 of its F is bonded to 1 Cu of the surface.", "closest_bonds": ["adsorbate F (which had bonds to 1 Mo) to surface Cu (which had bonds to 1 O), 1.90 Å"], "energy_from_the_same_zero_eV": -1.72}], "structure": {"about": "In Å, from the slab's nearest atom, with z along the outward normal.", "cell_ang": [[11.965, 0.0, 0.0], [-5.982, 10.362, 0.0], [0.0, 0.0, 30.0]], "adsorbate": ["Mo -2.62 -1.47 2.30", "F -2.66 -3.61 1.74", "F -2.60 0.30 2.87", "F -1.37 -2.16 3.44", "F -3.88 -2.12 3.45", "F -0.63 -0.68 1.60", "F -4.59 -0.64 1.60"], "nearest_atoms_of_the_slab": ["Cu 0.00 0.00 0.00", "Cu -2.65 -4.37 0.05", "Cu -5.20 0.06 0.00", "O -2.62 -1.53 0.34", "Cu -4.21 -2.32 -0.27", "Cu -1.04 -2.35 -0.30", "Cu -2.60 0.23 -0.29", "Cu 1.97 -1.93 -0.14", "Cu -7.26 -1.91 -0.13", "O 0.63 -3.14 -0.43", "O -5.89 -3.08 -0.44", "O -2.61 -4.70 -1.76", "O 0.35 0.57 -1.72", "O -5.56 0.59 -1.73", "O -2.59 2.06 -0.42", "Cu -5.92 -4.84 0.07"]}}, "orbital_levels_from_the_vacuum_eV": {"about": "A thin slab's edges differ from a thick crystal's, and may be those of either face. An empty level within 1.2 eV of the vacuum is left out.", "r²SCAN+rVV10": {"clean_slab_over_the_whole_zone": {"highest_filled": -5.16, "lowest_empty": -4.29}, "free_adsorbate": {"highest_filled": -11.13, "lowest_empty": -6.26}, "with_the_adsorbate_on_the_mesh": {"highest_filled": -6.34, "lowest_empty": -6.27, "shares_of_those_on_the_adsorbate": [0.03, 0.02]}}, "HSE06": {"clean_slab_over_the_whole_zone": {"highest_filled": -5.8, "lowest_empty": -3.76}, "free_adsorbate": {"highest_filled": -12.32, "lowest_empty": -6.09}, "with_the_adsorbate_on_the_mesh": {"highest_filled": -6.98, "lowest_empty": -6.52, "shares_of_those_on_the_adsorbate": [0.0, 0.01]}}}, "notes_on_the_results": {"doubts": ["It counts as whole, but has 3 Mo–F bonds stretched by over 18%, and so has gone part of the way to a reaction.", "With the adsorbate the slab has little or no gap in r²SCAN+rVV10, so the energy may depend more than usual on the cell, the mesh and the functional.", "An atom of the slab more than 5 Å from the adsorbate moved by 0.8 Å, so the value may depend on the size of the cell."]}, "runs_below": "They are those on the slab with its adsorbate, and any that ran out of memory. The references' had like inputs, and are left out with their warnings. The first steps were stopped after six on purpose, which the DFT code can call a failure.", "run_times": ["relaxations with a learned potential, and not DFT (103 atoms): 33 s on one shared H100.", "search for poses with the learned potential PET-MAD-S 1.6.0 and D3 (103 atoms): 1,166 s on 16 vCPUs (AMD EPYC).", "r²SCAN+rVV10 first steps from several poses in the DFT code, 3 runs (103 atoms): 375 to 733 s each on 8 vCPUs (AMD EPYC, Intel Xeon).", "r²SCAN+rVV10 relaxation, 4 runs (103 atoms): 45 to 679 s each on 8 vCPUs (AMD EPYC, Intel Xeon).", "run in the DFT code that needed more memory, 3 runs: 235 to 1,011 s each on 8 vCPUs (AMD EPYC, Intel Xeon).", "r²SCAN+rVV10 single point, 2 runs (103 atoms): 411 to 1,521 s each on 16 vCPUs (AMD EPYC, Intel Xeon).", "r²SCAN+rVV10 single point, 3 runs (103 atoms): 489 to 1,103 s each on 8 vCPUs (AMD EPYC, Intel Xeon).", "rev-vdW-DF2 and RPBE single points (103 atoms): 553 s on 8 vCPUs (AMD EPYC).", "HSE06 single point (103 atoms): 1,700 s on 16 vCPUs (AMD EPYC).", "r²SCAN+rVV10 single point (103 atoms): 2,040 s on 32 vCPUs (Intel Xeon)."]}